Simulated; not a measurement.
{"material": "Cu(111) on V₂C(111) (ζ-Fe₂N structure)", "family": "metal films on conducting carbides and nitrides", "design": {"metal": "Cu(111)", "substrate": "V2C(111)"}, "interface": "Cu(111) on V₂C(111) (ζ-Fe₂N structure)", "metal_structure": "fcc", "model": "A clean film on a clean face, at 0 K. It is strained to a common cell with at least six of its atoms to a layer, and never to a smaller one or a multiple of that, even where the two lattices match, so it usually meets the face at many different sites. The work of adhesion is the work to part them, or twice the metal's surface energy if that is less. The contact angle follows from it by the Young–Dupré equation.", "method": "r²SCAN+rVV10 with PAW at 450 eV, in the DFT code. The learned potential PET-MAD searched for the face's reconstruction and the film's placing, and DFT relaxed the lowest that it found, with the ceramic's lower half held and the film's outer layers rigid. There is no dipole correction. Each material's crystal and surface energy, and an insulator's band edges, were calculated once beforehand, and aren't among this design's timed runs.", "check_against_measurements": {"summary": "The work of adhesion was compared with published wetting, mostly read at second hand (Samsonov 1980, Xiao 1996, Nicholas 1998, Frage 2002, and others). Nearly all is of liquid drops, whose works were divided by 0.78, the median ratio of the liquids' measured tensions to the calculated surface energies. Only six pairs on these crystals were scored, too few for a verdict. Changes between Ag, Cu, Co and Ni on TiN were 0.89 J/m² off, against 1.68 for predicting none. The one change of substrate was 2.7 J/m² off, against a single doubtful angle for Co on ZrN, so the least change is supported only for a change of metal. On TiN and TiC, Ag, Cu, Co and Sn came out 0.5 to 1.2 J/m² too high. Pairs that reacted in the laboratory or were disputed were left out, though some are allowed here, such as Co on TiC. The angle was not scored, and the height is unchecked. Those six are all on the rock salt structure. Two that were found later, Cu on Mo₂C and Ag on Ti₂SnC, were missed by 0.1 and 0.2 J/m². The second was calculated to wet fully, so its value is just twice silver's surface energy. The other structures are unchecked, as are films of Sb, Bi and compounds.", "properties": {"work of adhesion": {"bar": "missed, with an error in a change of 1.30 J/m² where at most 0.45 was allowed, on 4 independent changes where 8 were needed", "least_change_taken_as_resolved": "1.5 J/m²"}}}, "caution": "Some of these results are doubtful; see the notes after them.", "work_of_adhesion_J_per_m2": 3.16, "work_to_part_J_per_m2": 3.16, "work_to_part_before_sides_relax_J_per_m2": 4.13, "work_to_part_by_PET_MAD_J_per_m2": 2.62, "given_back_as_sides_relax_J_per_m2": {"film": 0.81, "ceramic": 0.16}, "contact_angle_degrees": 45, "metal_surface_energy_J_per_m2": 1.85, "ceramic_surface_energy_mean_of_both_faces_J_per_m2": 3.33, "first_layer_above_highest_ceramic_atom_angstrom": 1.47, "first_layer_to_nearest_ceramic_atom": {"Cu–V": {"least_angstrom": 2.29, "mean_angstrom": 2.56, "film_atoms": 17, "film_atoms_near_the_least": 13, "near_means_within_angstrom": 0.35}, "Cu–C": {"least_angstrom": 1.97, "mean_angstrom": 2.8, "film_atoms": 17, "film_atoms_near_the_least": 6, "near_means_within_angstrom": 0.35}}, "in_the_top_angstrom_of_a_cell_of_the_bare_face": "3 V and 2 C", "area_angstrom2": 89.2, "film_principal_strains": [0.0103, -0.0542], "angle_as_laid_between_film_shortest_in_plane_bond_and_face_shortest_repeat_degrees": 17.9, "k_mesh": [4, 2, 1], "crystals": ["V₂C is indexed in Pbcn, with a = 4.503 Å, b = 5.727 Å, c = 4.994 Å, as DFT relaxed it. It started from the Crystallography Open Database's entry 1533881, which PET-MAD relaxed first."], "structure_relaxed_by_PET_MAD": {"cell_angstrom": [[6.724, 0.0, 0.0], [0.693, 13.264, 0.0], [0.0, 0.0, 27.045]], "elements": ["V", "V", "V", "V", "V", "V", "C", "C", "C", "C", "V", "V", "V", "V", "C", "C", "C", "C", "V", "V", "V", "V", "V", "V", "V", "V", "V", "V", "V", "V", "C", "C", "C", "C", "V", "V", "V", "V", "C", "C", "C", "C", "V", "V", "V", "V", "V", "V", "V", "V", "V", "V", "V", "V", "C", "C", "C", "C", "V", "V", "V", "V", "C", "C", "C", "C", "V", "V", "V", "V", "V", "V", "Cu", "Cu", "Cu", "Cu", "Cu", "Cu", "Cu", "Cu", "Cu", "Cu", "Cu", "Cu", "Cu", "Cu", "Cu", "Cu", "Cu", "Cu", "Cu", "Cu", "Cu", "Cu", "Cu", "Cu", "Cu", "Cu", "Cu", "Cu", "Cu", "Cu", "Cu", "Cu", "Cu", "Cu", "Cu", "Cu", "Cu", "Cu", "Cu", "Cu", "Cu", "Cu", "Cu", "Cu", "Cu", "Cu", "Cu", "Cu", "Cu", "Cu", "Cu", "Cu", "Cu", "Cu", "Cu", "Cu", "Cu", "Cu", "Cu", "Cu", "Cu", "Cu", "Cu", "Cu", "Cu", "Cu", "Cu", "Cu"], "positions_angstrom": [[2.548, 0.775, 5.5], [6.256, 7.407, 5.5], [5.268, 0.414, 6.039], [2.252, 7.047, 6.039], [4.353, 5.203, 6.28], [1.338, 11.836, 6.28], [2.402, 5.074, 6.149], [6.11, 11.706, 6.149], [3.93, 1.931, 6.113], [0.915, 8.563, 6.113], [0.477, 4.966, 6.545], [4.186, 11.598, 6.545], [2.511, 3.2, 6.836], [6.22, 9.832, 6.836], [0.526, 3.021, 6.844], [4.234, 9.653, 6.844], [5.784, 6.359, 6.992], [2.768, 12.991, 6.992], [5.3, 2.971, 7.198], [2.284, 9.604, 7.198], [0.631, 1.109, 7.429], [4.34, 7.741, 7.429], [3.469, 0.838, 7.928], [0.453, 7.47, 7.928], [2.506, 5.711, 8.219], [6.215, 12.343, 8.219], [5.359, 5.434, 8.692], [2.343, 12.066, 8.692], [0.711, 3.531, 8.929], [4.42, 10.163, 8.929], [5.45, 3.458, 9.151], [2.435, 10.09, 9.151], [0.234, 0.142, 9.151], [3.943, 6.774, 9.151], [3.465, 3.301, 9.323], [7.174, 9.933, 9.323], [5.56, 1.53, 9.704], [2.562, 8.172, 9.696], [2.101, 4.679, 9.869], [5.808, 11.312, 9.883], [3.581, 1.358, 9.889], [0.587, 8.002, 9.891], [1.605, 1.278, 10.143], [5.335, 7.904, 10.11], [0.688, 6.024, 10.33], [4.386, 12.646, 10.365], [3.501, 5.772, 10.827], [7.233, 12.396, 10.84], [5.554, 3.981, 11.085], [2.518, 10.661, 11.104], [1.631, 3.729, 11.551], [5.385, 10.351, 11.589], [3.696, 1.855, 11.848], [0.731, 8.448, 11.874], [6.956, 5.113, 12.003], [3.928, 11.732, 12.035], [1.74, 1.795, 12.176], [5.472, 8.412, 12.097], [6.508, 1.593, 12.409], [3.493, 8.251, 12.244], [5.546, 6.464, 12.534], [2.589, 13.136, 12.783], [5.022, 2.895, 12.862], [2.065, 9.56, 12.85], [3.591, 6.4, 12.915], [7.341, 12.952, 12.92], [1.66, 6.169, 12.951], [5.39, 12.773, 12.904], [3.792, 4.439, 13.139], [0.699, 10.989, 13.145], [6.371, 4.094, 13.522], [3.534, 10.614, 13.554], [7.394, 6.95, 15.086], [11.93, 5.989, 15.159], [9.46, 5.092, 15.33], [8.243, 9.226, 14.949], [12.418, 8.718, 14.059], [10.02, 7.461, 14.824], [8.788, 11.62, 15.346], [6.201, 10.747, 15.341], [10.739, 9.645, 15.639], [9.342, 14.078, 15.354], [6.876, 13.145, 15.028], [11.135, 12.472, 15.275], [9.352, 16.108, 13.983], [7.358, 15.478, 15.314], [11.639, 14.805, 14.426], [7.927, 17.813, 15.631], [12.107, 16.92, 15.486], [8.963, 6.786, 17.136], [6.558, 6.049, 17.42], [10.894, 5.251, 17.391], [9.446, 9.07, 17.476], [7.081, 8.373, 17.146], [11.391, 7.601, 17.108], [10.089, 11.432, 17.409], [7.665, 10.689, 17.364], [12.009, 9.904, 17.552], [10.572, 13.781, 17.421], [8.142, 13.055, 17.332], [12.502, 12.248, 17.35], [11.025, 16.117, 17.422], [8.667, 15.39, 17.381], [6.181, 14.576, 17.216], [9.226, 17.724, 17.562], [6.749, 16.899, 17.5], [10.4, 6.588, 19.49], [7.986, 5.807, 19.49], [5.571, 5.027, 19.49], [10.918, 8.928, 19.49], [8.503, 8.148, 19.49], [6.089, 7.368, 19.49], [11.435, 11.269, 19.49], [9.021, 10.489, 19.49], [6.607, 9.709, 19.49], [11.953, 13.61, 19.49], [9.539, 12.83, 19.49], [7.125, 12.049, 19.49], [12.471, 15.951, 19.49], [10.057, 15.17, 19.49], [7.643, 14.39, 19.49], [10.575, 17.511, 19.49], [8.161, 16.731, 19.49], [7.526, 7.108, 21.545], [11.836, 6.328, 21.545], [9.422, 5.547, 21.545], [8.044, 9.448, 21.545], [12.354, 8.668, 21.545], [9.94, 7.888, 21.545], [8.562, 11.789, 21.545], [6.148, 11.009, 21.545], [10.458, 10.229, 21.545], [9.08, 14.13, 21.545], [6.666, 13.35, 21.545], [10.976, 12.57, 21.545], [9.598, 16.471, 21.545], [7.184, 15.691, 21.545], [11.494, 14.91, 21.545], [7.702, 18.031, 21.545], [12.012, 17.251, 21.545]]}, "structure_relaxed_by_DFT": {"cell_angstrom": [[6.724, 0.0, 0.0], [0.693, 13.264, 0.0], [0.0, 0.0, 27.045]], "elements": ["V", "V", "V", "V", "V", "V", "C", "C", "C", "C", "V", "V", "V", "V", "C", "C", "C", "C", "V", "V", "V", "V", "V", "V", "V", "V", "V", "V", "V", "V", "C", "C", "C", "C", "V", "V", "V", "V", "C", "C", "C", "C", "V", "V", "V", "V", "V", "V", "V", "V", "V", "V", "V", "V", "C", "C", "C", "C", "V", "V", "V", "V", "C", "C", "C", "C", "V", "V", "V", "V", "V", "V", "Cu", "Cu", "Cu", "Cu", "Cu", "Cu", "Cu", "Cu", "Cu", "Cu", "Cu", "Cu", "Cu", "Cu", "Cu", "Cu", "Cu", "Cu", "Cu", "Cu", "Cu", "Cu", "Cu", "Cu", "Cu", "Cu", "Cu", "Cu", "Cu", "Cu", "Cu", "Cu", "Cu", "Cu", "Cu", "Cu", "Cu", "Cu", "Cu", "Cu", "Cu", "Cu", "Cu", "Cu", "Cu", "Cu", "Cu", "Cu", "Cu", "Cu", "Cu", "Cu", "Cu", "Cu", "Cu", "Cu", "Cu", "Cu", "Cu", "Cu", "Cu", "Cu", "Cu", "Cu", "Cu", "Cu", "Cu", "Cu"], "positions_angstrom": [[2.548, 0.775, 5.5], [6.256, 7.407, 5.5], [5.268, 0.414, 6.039], [2.252, 7.047, 6.039], [4.353, 5.203, 6.28], [1.338, 11.836, 6.28], [2.402, 5.074, 6.149], [6.11, 11.706, 6.149], [3.93, 1.931, 6.113], [0.915, 8.563, 6.113], [0.477, 4.966, 6.545], [4.186, 11.598, 6.545], [2.511, 3.2, 6.836], [6.22, 9.832, 6.836], [0.526, 3.021, 6.844], [4.234, 9.653, 6.844], [5.784, 6.359, 6.992], [2.768, 12.991, 6.992], [5.3, 2.971, 7.198], [2.284, 9.604, 7.198], [0.631, 1.109, 7.429], [4.34, 7.741, 7.429], [3.469, 0.838, 7.928], [0.453, 7.47, 7.928], [2.506, 5.711, 8.219], [6.215, 12.343, 8.219], [5.359, 5.434, 8.692], [2.343, 12.066, 8.692], [0.711, 3.531, 8.929], [4.42, 10.163, 8.929], [5.45, 3.458, 9.151], [2.435, 10.09, 9.151], [0.234, 0.142, 9.151], [3.943, 6.774, 9.151], [3.465, 3.301, 9.323], [7.174, 9.933, 9.323], [5.569, 1.532, 9.704], [2.564, 8.174, 9.687], [2.101, 4.69, 9.864], [5.809, 11.323, 9.875], [3.586, 1.373, 9.884], [0.594, 8.017, 9.882], [1.605, 1.291, 10.116], [5.335, 7.93, 10.064], [0.678, 6.033, 10.3], [4.388, 12.659, 10.341], [3.526, 5.764, 10.801], [7.245, 12.395, 10.816], [5.567, 3.996, 11.07], [2.531, 10.684, 11.082], [1.633, 3.732, 11.527], [5.385, 10.346, 11.567], [3.707, 1.855, 11.826], [0.746, 8.465, 11.844], [6.968, 5.125, 11.984], [3.922, 11.748, 12.017], [1.75, 1.779, 12.145], [5.478, 8.403, 12.066], [6.521, 1.602, 12.376], [3.5, 8.262, 12.218], [5.558, 6.468, 12.53], [2.59, 13.151, 12.812], [5.027, 2.901, 12.864], [2.082, 9.587, 12.832], [3.604, 6.414, 12.899], [7.349, 12.971, 12.91], [1.666, 6.187, 12.9], [5.391, 12.76, 12.868], [3.78, 4.435, 13.071], [0.711, 10.999, 13.105], [6.405, 4.086, 13.502], [3.561, 10.63, 13.541], [7.368, 6.919, 15.019], [11.924, 5.94, 15.135], [9.444, 5.011, 15.252], [8.261, 9.164, 14.813], [12.47, 8.74, 13.986], [10.033, 7.369, 14.764], [8.791, 11.585, 15.297], [6.214, 10.73, 15.292], [10.768, 9.535, 15.556], [9.359, 14.046, 15.302], [6.91, 13.123, 14.96], [11.156, 12.461, 15.226], [9.361, 16.033, 13.908], [7.376, 15.445, 15.243], [11.663, 14.792, 14.369], [7.915, 17.79, 15.598], [12.119, 16.885, 15.416], [8.957, 6.756, 17.069], [6.559, 6.03, 17.367], [10.886, 5.217, 17.316], [9.431, 9.055, 17.378], [7.072, 8.355, 17.056], [11.382, 7.567, 17.115], [10.103, 11.394, 17.324], [7.66, 10.67, 17.312], [12.005, 9.884, 17.472], [10.571, 13.754, 17.366], [8.149, 13.028, 17.276], [12.507, 12.233, 17.296], [11.01, 16.093, 17.34], [8.66, 15.362, 17.324], [6.174, 14.556, 17.136], [9.221, 17.7, 17.491], [6.741, 16.875, 17.428], [10.401, 6.591, 19.406], [7.987, 5.81, 19.406], [5.573, 5.03, 19.406], [10.919, 8.932, 19.406], [8.505, 8.151, 19.406], [6.091, 7.371, 19.406], [11.437, 11.272, 19.406], [9.023, 10.492, 19.406], [6.609, 9.712, 19.406], [11.955, 13.613, 19.406], [9.541, 12.833, 19.406], [7.127, 12.053, 19.406], [12.473, 15.954, 19.406], [10.059, 15.174, 19.406], [7.644, 14.393, 19.406], [10.577, 17.514, 19.406], [8.162, 16.734, 19.406], [7.528, 7.111, 21.462], [11.838, 6.331, 21.462], [9.424, 5.55, 21.462], [8.046, 9.452, 21.462], [12.356, 8.671, 21.462], [9.942, 7.891, 21.462], [8.563, 11.792, 21.462], [6.149, 11.012, 21.462], [10.46, 10.232, 21.462], [9.081, 14.133, 21.462], [6.667, 13.353, 21.462], [10.978, 12.573, 21.462], [9.599, 16.474, 21.462], [7.185, 15.694, 21.462], [11.495, 14.914, 21.462], [7.703, 18.035, 21.462], [12.013, 17.254, 21.462]]}, "notes_on_the_results": {"warnings": ["The first layer has been pulled out of shape. For 2 of its 17 Cu, the nearest atom of the film's other layers is 3.37 to 3.55 Å away, against 2.48 Å as it was laid. Parting the film just behind that layer wasn't calculated.", "In every placing that PET-MAD tried, some atom left its layer, so this interface is not abrupt."]}, "run_times": ["search of a film's placings with PET-MAD (140 atoms): 103 s on 16 vCPUs (Intel Xeon).", "r²SCAN+rVV10 relaxation of a slab, 5 runs (68 to 140 atoms): 56 to 1,486 s each on 16 vCPUs (Intel Xeon)."]}